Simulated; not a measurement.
{"formula": "La2WN4", "space_group": "Fddd", "property": "Seebeck coefficient against doping and temperature", "of": {"carriers": "electrons"}, "method": {"name": "Boltzmann equation at a constant relaxation time, on r²SCAN's bands with spin–orbit coupling", "program": "The DFT code and BoltzTraP2 26.3.1", "known_error": "In our only tests with gaps over 1 eV in r²SCAN, on three oxides and TiCoSb, whose gaps reach 2.2 eV, it fell short of all 14 measured coefficients, typically by a third."}, "notes": ["BoltzTraP2 interpolated the bands from 160 k-points that symmetry leaves distinct, and misses further points near the edges by about 2 meV.", "Each mass is that of one parabolic band with as many electrons and the same conductivity or Seebeck coefficient.", "The values without an axis are for grains of all orientations side by side.", "While one sign of carrier conducts, the coefficient depends on how the relaxation time changes with energy, and not on its length. The second set of values has scattering in proportion to the density of states, which in doped crystals missed measurements by more, nearly always falling short, and sometimes had the wrong sign.", "The highest power factor is sought among the dopings of 10¹⁷ to 10²¹ per cm³ that give the coefficient the carriers' own sign, and leave the Fermi level within 0.5 eV of the gap.", "Doping only moves the Fermi level in the static crystal's bands, which is crude at 10²¹ per cm³. Phonon drag and polarons are left out, and whether the crystal can be so doped or so heated isn't calculated.", "The remaining notes are on the crystal's structure and ground state.", "The gap in r²SCAN is typically 20 to 30% too narrow, by our tests."], "caution": "Some of these results are doubtful; see the notes after them.", "values": {"net_doping_per_cm3": [1e+18, 1e+19, 1e+20, 1e+21], "seebeck_coefficient_microvolt_per_K": {"300 K": [-402, -211, -68, null], "600 K": [-493, -298, -125, null], "900 K": [-548, -352, -169, null]}, "seebeck_coefficient_with_scattering_by_density_of_states_microvolt_per_K": {"300 K": [-350, -166, -40, null], "600 K": [-440, -246, -82, null], "900 K": [-491, -295, -116, null]}, "seebeck_coefficient_by_axis_microvolt_per_K": {"a": {"300 K": [-402, -212, -69, null], "600 K": [-494, -299, -126, null], "900 K": [-550, -354, -171, null]}, "b": {"300 K": [-402, -212, -69, null], "600 K": [-494, -298, -125, null], "900 K": [-548, -352, -168, null]}, "c": {"300 K": [-400, -210, -67, null], "600 K": [-490, -295, -121, null], "900 K": [-544, -347, -163, null]}}, "conductivity_over_relaxation_time_1e18_per_ohm_m_s": {"300 K": [0.06, 0.6, 5.5, null], "600 K": [0.057, 0.57, 5.4, null], "900 K": [0.054, 0.54, 5.1, null]}, "conductivity_over_relaxation_time_by_axis_1e18_per_ohm_m_s": {"a": {"300 K": [0.094, 0.94, 8.7, null], "600 K": [0.09, 0.89, 8.5, null], "900 K": [0.085, 0.85, 8.1, null]}, "b": {"300 K": [0.05, 0.49, 4.6, null], "600 K": [0.048, 0.47, 4.5, null], "900 K": [0.045, 0.45, 4.2, null]}, "c": {"300 K": [0.037, 0.36, 3.3, null], "600 K": [0.034, 0.34, 3.1, null], "900 K": [0.032, 0.31, 2.9, null]}}, "fermi_level_above_the_conduction_band_bottom_eV": {"300 K": [-0.05, 0.01, 0.15, null], "600 K": [-0.17, -0.04, 0.13, null], "900 K": [-0.3, -0.12, 0.1, null]}, "conductivity_mass_in_electron_masses": {"300 K": [0.47, 0.47, 0.51, null], "600 K": [0.49, 0.5, 0.53, null], "900 K": [0.52, 0.53, 0.55, null]}, "seebeck_mass_in_electron_masses": {"300 K": [0.49, 0.49, 0.51, null], "600 K": [0.5, 0.5, 0.51, null], "900 K": [0.51, 0.51, 0.52, null]}, "highest_power_factor_over_relaxation_time_1e10_W_per_m_K2_s": {"300 K": 3.1, "600 K": 8.4, "900 K": 15}, "doping_at_that_power_factor_per_cm3": {"300 K": 3e+19, "600 K": 9e+19, "900 K": 2e+20}, "seebeck_coefficient_at_that_power_factor_microvolt_per_K": {"300 K": -136, "600 K": -135, "900 K": -140}, "gap_of_these_bands_eV": 1.86}, "structure": {"origin_choice": 2, "cell": {"a": 6.758, "b": 10.691, "c": 13.222}, "sites": [["La", "16f", 0.125, 0.4369, 0.125], ["W", "8a", 0.125, 0.125, 0.125], ["N", "32h", 0.0324, 0.2631, 0.4477]], "relaxed_in": "r²SCAN", "starting_structure": "a guess, made by putting other elements into another crystal's structure, and relaxing or resizing it with learned potentials"}, "ground_state": {"method": "r²SCAN", "program": "dft", "energy_above_hull_meV_per_atom": 0, "magnetic_order": "none"}, "notes_on_the_results": {"notes": ["The bands have a gap of 1.86 eV, against a gap of 1.85 eV without spin–orbit coupling. r²SCAN puts empty f bands too low and filled ones too high, so these results would be unreliable if the narrow f bands of La lay near a band edge, which this calculation doesn't tell.", "Within 0.3 eV of their bottom, the conduction bands have minima at Γ (one valley).", "A null Seebeck coefficient at one doping is where the Fermi level would lie over 0.5 eV beyond the gap, which wasn't calculated."]}, "run_times": {"this_property": ["r²SCAN+SOC single point with band energies, 3 runs (14 atoms, 45 k-points): from 22 s (bands at 40 k-points) to 51 s (bands at 133 k-points) on 16 vCPUs (Intel Xeon), summing to 1.8 min.", "BoltzTraP2, band interpolation and Boltzmann transport (14 atoms, 10 bands, 160 irreducible k-points): 5 s on 4 vCPUs (Intel Xeon).", "BoltzTraP2, band interpolation and search for valleys (14 atoms, 10 bands, 160 irreducible k-points): 3 s on 4 vCPUs (Intel Xeon).", "Together these used 30 vCPU-minutes."]}}